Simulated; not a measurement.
{"series": "hfac* + N2H4* → Hhfac* + NH2NH* (Hhfac is hexafluoroacetylacetone (enol), C5H2O2F6) (hfac is hexafluoroacetylacetonate, C5HO2F6), on the clean faces of conductors", "what_changes": "the face", "about": "These values are gathered from the members' own records, and the series may have further members that aren't given here. A pair of members is compared in the methods that have both. The methods disagree on it if two put it in opposite orders, each by more than any stated margin, and it's otherwise too close to tell if one is within that margin. Signs are counted likewise. A percentage is null where the mean size is within the margin. Agreement between methods doesn't show that they're right.", "quantities": [{"quantity": "the reaction's energy, in eV", "methods_and_checks": ["Plane-wave PAW DFT. rev-vdW-DF2 made the structures and vibrations, from starts that learned potentials proposed, and r²SCAN+rVV10, optB88-vdW and RPBE are single points on those structures. optB88-vdW is close kin to rev-vdW-DF2, so their agreement shows little, and RPBE has no dispersion, so it binds large fragments too weakly. A star marks what is adsorbed. Each fragment is alone in its cell on a clean face, where a film that grows is crowded and rough. Energies are electronic, with no zero-point energy unless they say so. Against 9 binding energies of H, O and small molecules on Ru, Rh and Ir, derived from measurements, the mean absolute error was 0.33 eV (29% of the mean size) in rev-vdW-DF2, 0.49 (43%) in r²SCAN+rVV10, 0.33 (29%) in optB88-vdW and 0.29 (25%) in RPBE. In rev-vdW-DF2, all of them were too strong. RPBE's error is mostly that of NH₃ and two alkanes, which it binds too weakly or not at all. In rev-vdW-DF2, 7 differences between them of over 0.2 eV (0.61 on average) were 25% off, and 100% had the right sign. So rev-vdW-DF2 missed our pass mark (0.2 eV and 25%, with differences under 50% off and 85% right in sign). Trends between faces are barely tested. No measured case had a halogen, a precursor or a large ligand, or was on Mo or a compound."], "members": [{"member": "Cu(111)", "rev-vdW-DF2": 0.16, "r²SCAN+rVV10": 0.35, "optB88-vdW": 0.22, "RPBE": 0.04}, {"member": "Ir(100)", "rev-vdW-DF2": -0.25, "r²SCAN+rVV10": -0.28, "optB88-vdW": -0.23, "RPBE": -0.07}, {"member": "Ir(111)", "rev-vdW-DF2": -0.36, "r²SCAN+rVV10": -0.37, "optB88-vdW": -0.32, "RPBE": -0.32}, {"member": "Ir(211)", "rev-vdW-DF2": -0.12, "r²SCAN+rVV10": -0.22, "optB88-vdW": -0.09, "RPBE": 0.16}, {"member": "Rh(100)", "rev-vdW-DF2": -0.39, "r²SCAN+rVV10": -0.44, "optB88-vdW": -0.36, "RPBE": -0.21}, {"member": "Rh(111)", "rev-vdW-DF2": -0.34, "r²SCAN+rVV10": -0.36, "optB88-vdW": -0.29, "RPBE": -0.27}, {"member": "Rh(211)", "rev-vdW-DF2": -0.22, "r²SCAN+rVV10": -0.2, "optB88-vdW": -0.21, "RPBE": -0.44}, {"member": "Ru(0001)", "rev-vdW-DF2": -0.27, "r²SCAN+rVV10": -0.26, "optB88-vdW": -0.25, "RPBE": -0.24}], "agreement": {"margin": 0.05, "all methods but RPBE": {"on_each_member's_sign": {"agree": 8, "disagree": 0}, "on_each_pair's_order": {"agree": 19, "disagree": 0, "too_close_to_tell": 9}}, "all methods": {"on_each_member's_sign": {"agree": 6, "disagree": 1, "too_close_to_tell": 1}, "on_each_pair's_order": {"agree": 14, "disagree": 8, "too_close_to_tell": 6}}, "r²SCAN+rVV10 against rev-vdW-DF2": {"on_each_member's_sign": {"agree": 8, "disagree": 0}, "on_each_pair's_order": {"agree": 20, "disagree": 0, "too_close_to_tell": 8}, "mean_difference": 0.00125, "mean_absolute_difference_as_percent_of_the_mean_size": 20.4, "mean_absolute_difference_in_changes_between_members_as_percent_of_their_mean_size": 46.2}, "optB88-vdW against rev-vdW-DF2": {"on_each_member's_sign": {"agree": 8, "disagree": 0}, "on_each_pair's_order": {"agree": 21, "disagree": 0, "too_close_to_tell": 7}, "mean_difference": 0.0325, "mean_absolute_difference_as_percent_of_the_mean_size": 12.3, "mean_absolute_difference_in_changes_between_members_as_percent_of_their_mean_size": 10.3}, "RPBE against rev-vdW-DF2": {"on_each_member's_sign": {"agree": 6, "disagree": 1, "too_close_to_tell": 1}, "on_each_pair's_order": {"agree": 16, "disagree": 4, "too_close_to_tell": 8}, "mean_difference": 0.055, "mean_absolute_difference_as_percent_of_the_mean_size": 53.1, "mean_absolute_difference_in_changes_between_members_as_percent_of_their_mean_size": 100.9}}}, {"quantity": "the barrier, as the rise from the reactants to the highest of them, the top and the products, in eV", "methods_and_checks": ["Plane-wave PAW DFT. rev-vdW-DF2 made the structures and vibrations, from starts that learned potentials proposed, and r²SCAN+rVV10, optB88-vdW and RPBE are single points on those structures. optB88-vdW is close kin to rev-vdW-DF2, so their agreement shows little, and RPBE has no dispersion, so it binds large fragments too weakly. A star marks what is adsorbed. Each fragment is alone in its cell on a clean face, where a film that grows is crowded and rough. Energies are electronic, with no zero-point energy unless they say so. Against 15 barriers of small molecules on Ru, Rh, Ir and NiAl, derived from measurements (three are those of functionals that match molecular beams, one of them RPBE), the mean absolute error was 0.41 eV (46% of the mean size) in rev-vdW-DF2, 0.50 (55%) in r²SCAN+rVV10, 0.35 (39%) in optB88-vdW and 0.16 (18%) in RPBE. On average rev-vdW-DF2 put the 7 from the gas 0.56 eV (77%) too low, the 5 splittings on the surface 0.29 eV (31%) too low and the 3 recombinations 0.28 eV (22%) too high. In rev-vdW-DF2, 29 differences between them of over 0.2 eV (0.87 on average) were 58% off, and 86% had the right sign. So rev-vdW-DF2 missed our pass mark (0.2 eV and 25%, with differences under 50% off and 85% right in sign). RPBE met it. Trends between faces are barely tested. No measured case had a halogen, a precursor or a large ligand, or was on Mo or a silicide."], "members": [{"member": "Cu(111)", "note": "The minimum just before the top, with the reactants side by side, lies 0.51 eV below them apart, so the barrier from there is that much higher.", "rev-vdW-DF2": 0.37, "r²SCAN+rVV10": 0.56, "optB88-vdW": 0.39, "RPBE": 0.38}, {"member": "Ir(100)", "rev-vdW-DF2": 0.35, "r²SCAN+rVV10": 0.36, "optB88-vdW": 0.35, "RPBE": 0.59}, {"member": "Ir(111)", "note": "The minimum just before the top, with the reactants side by side, lies 0.68 eV below them apart, so the barrier from there is that much higher.", "rev-vdW-DF2": 0.0, "r²SCAN+rVV10": 0.0, "optB88-vdW": 0.0, "RPBE": 0.04}, {"member": "Ir(211)", "rev-vdW-DF2": 0.56, "r²SCAN+rVV10": 0.6, "optB88-vdW": 0.52, "RPBE": 0.66}, {"member": "Rh(100)", "note": "The minimum just before the top, with the reactants side by side, lies 0.11 eV below them apart, so the barrier from there is that much higher.", "rev-vdW-DF2": 0.11, "r²SCAN+rVV10": 0.09, "optB88-vdW": 0.12, "RPBE": 0.35}, {"member": "Rh(111)", "note": "On a rigid slab the saddle has no imaginary mode, so its lowest one is left out of the rates. The minimum just before the top, with the reactants side by side, lies 0.67 eV below them apart, so the barrier from there is that much higher.", "rev-vdW-DF2": 0.0, "r²SCAN+rVV10": 0.0, "optB88-vdW": 0.0, "RPBE": 0.0}, {"member": "Rh(211)", "note": "The minimum just before the top, with the reactants side by side, lies 0.25 eV below them apart, so the barrier from there is that much higher.", "rev-vdW-DF2": 0.37, "r²SCAN+rVV10": 0.46, "optB88-vdW": 0.32, "RPBE": 0.14}, {"member": "Ru(0001)", "note": "The minimum just before the top, with the reactants side by side, lies 0.38 eV below them apart, so the barrier from there is that much higher.", "rev-vdW-DF2": 0.32, "r²SCAN+rVV10": 0.37, "optB88-vdW": 0.27, "RPBE": 0.33}], "agreement": {"margin": 0.05, "all methods but RPBE": {"on_each_member's_sign": {"agree": 6, "disagree": 0, "too_close_to_tell": 2}, "on_each_pair's_order": {"agree": 20, "disagree": 0, "too_close_to_tell": 8}}, "all methods": {"on_each_member's_sign": {"agree": 6, "disagree": 0, "too_close_to_tell": 2}, "on_each_pair's_order": {"agree": 17, "disagree": 4, "too_close_to_tell": 7}}, "r²SCAN+rVV10 against rev-vdW-DF2": {"on_each_member's_sign": {"agree": 6, "disagree": 0, "too_close_to_tell": 2}, "on_each_pair's_order": {"agree": 20, "disagree": 0, "too_close_to_tell": 8}, "mean_difference": 0.045, "mean_absolute_difference_as_percent_of_the_mean_size": 19.2, "mean_absolute_difference_in_changes_between_members_as_percent_of_their_mean_size": 31.9}, "optB88-vdW against rev-vdW-DF2": {"on_each_member's_sign": {"agree": 6, "disagree": 0, "too_close_to_tell": 2}, "on_each_pair's_order": {"agree": 21, "disagree": 0, "too_close_to_tell": 7}, "mean_difference": -0.0138, "mean_absolute_difference_as_percent_of_the_mean_size": 8.2, "mean_absolute_difference_in_changes_between_members_as_percent_of_their_mean_size": 13.8}, "RPBE against rev-vdW-DF2": {"on_each_member's_sign": {"agree": 6, "disagree": 0, "too_close_to_tell": 2}, "on_each_pair's_order": {"agree": 18, "disagree": 1, "too_close_to_tell": 9}, "mean_difference": 0.0512, "mean_absolute_difference_as_percent_of_the_mean_size": 41.8, "mean_absolute_difference_in_changes_between_members_as_percent_of_their_mean_size": 72.8}}}]}